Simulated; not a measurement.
{"formula": "CaMgSi", "space_group": "Pnma", "property": "point defect", "of": {"defect": "Si vacancy"}, "method": {"name": "DD-RSH-CAM supercell at one k-point, with the atoms held where r²SCAN left them after a search in PBEsol, and corrected for its size", "program": "VASP 6.6.1, with our DFT code for the band gap and the permittivities, and pydefect 0.10.1 for the correction", "known_error": "Seven anion vacancies' levels were 0.2 eV from measured ones on average."}, "notes": ["Those differ slightly, which adds to the error of any difference between the runs, and can by itself fail a check.", "Charges from +4 to +2 were calculated, in a supercell of 48 atoms whose images lie 11.1 Å apart. There, at one mean-value k-point, away from Γ, VASP relaxed five defect structures with PBEsol, and then, with r²SCAN, the best at each charge that the defect held. A relaxation stops, often at its first step in the second functional, once it is predicted to gain under 4 meV more in the first or 8 meV in the second, and that gain is counted. One that runs out of steps may have up to 50 meV left. The size correction (after Kumagai and Oba) uses a static permittivity of 24 to 28 by axis, from our DFT code's perturbation theory with r²SCAN. That functional gives this crystal a direct gap of only 0.18 eV, so the permittivity is a rough one, from a coarse k-mesh that avoids the points of high symmetry.", "A shallow level's depth isn't the hybrid's own, since the model takes its mass and permittivity from the study in r²SCAN."], "caution": "Some of these results are doubtful; see the notes after them.", "values": {"host_band_gap_eV": 0.21, "stable_charges": [2, 1, 0], "further_charges_may_be_stable": true, "transition_levels": [{"charges": "+2/+1", "above_valence_band_eV": 0.16, "below_conduction_band_eV": 0.05, "kind": "shallow donor"}, {"charges": "+1/0", "above_valence_band_eV": 0.19, "below_conduction_band_eV": 0.01, "kind": "shallow donor"}]}, "structure": {"cell": {"a": 7.473, "b": 4.426, "c": 8.272}, "sites": [["Ca", "4c", 0.0189, 0.25, 0.1811], ["Mg", "4c", 0.1435, 0.25, 0.5639], ["Si", "4c", 0.271, 0.25, 0.8861]], "relaxed_in": "r²SCAN", "starting_structure": "a measured one from the Crystallography Open Database"}, "ground_state": {"method": "r²SCAN", "program": "our DFT code", "energy_above_hull_meV_per_atom": 0, "magnetic_order": "none"}, "notes_on_the_results": {"notes": ["VASP then ran DD-RSH-CAM on one of the defect's structures and on the perfect cell, with the atoms held. Those are the states that were stable in r²SCAN or might become so, and the hybrid hasn't tested any other charge. The valence-band top is the perfect cell's highest level, moved by r²SCAN's step from its k-point to the true top, and the gap of 0.2 eV is DD-RSH-CAM's by our DFT code. DD-RSH-CAM's share of exact exchange falls from 100% at short range to 6% at long range, which is the inverse of the crystal's electronic permittivity, and is half way between at 0.4 Å.", "As the Fermi level rises through the gap, the defect's charge goes from +2 to +1, then 0. (+2/+1) is shallow: no supercell had that charge, and a hydrogen-like model with a calculated band mass of 0.61 free-electron masses binds it by roughly 0.049 eV. (+1/0) is shallow: no supercell had that charge, and a hydrogen-like model with a calculated band mass of 0.61 free-electron masses binds it by roughly 0.012 eV. No negative state was found to be stable in the gap.", "Counting from the valence-band top, the study from r²SCAN's energies, in HSE06's gap of 0.3 eV, has (+2/+1) shallow, about 0.049 eV from the conduction-band bottom by a hydrogen-like model; (+1/0) shallow, about 0.012 eV from the conduction-band bottom by a hydrogen-like model.", "At a charge of +2, its 4 nearest Mg (at first 2.73 to 2.83 Å away) move about 0.05 Å outwards, and its 5 nearest Ca (at first 3.08 to 3.20 Å away) move about 0.1 Å outwards.", "No run was made at a charge of +1 and 0, so a deeper state there isn't ruled out. No run was made at a negative charge, since the search stops where PBEsol shows no level of the defect's own for more electrons, so such a state isn't ruled out.", "The remaining notes are on the crystal's structure and ground state.", "Learned potentials relaxed some other structures of this formula and put them higher, and DFT didn't calculate them, so one may still be lower.", "In r²SCAN, a gap as narrow as this crystal's is often half the real one, or less."]}, "run_times": {"this_property": ["Our DFT code, r²SCAN DFPT permittivity and Born charges with their ground state (12 atoms, 144 k-points, further k-points of its own for the field's response): 87 s on 16 vCPUs (AMD EPYC).", "Our DFT code, RPA@r²SCAN dielectric matrix at one q-point with its ground state (12 atoms, 2 k-points, 1,141 empty bands, 150 eV screening cutoff): 32 s on 16 vCPUs (AMD EPYC).", "Our DFT code, DD-RSH-CAM single point (12 atoms, 54 k-points): 81 s on 16 vCPUs (AMD EPYC).", "Our DFT code, DD-RSH-CAM's screened stand-in single point with band energies, 4 runs (12 atoms, 54 k-points): from 86 s (bands at 1 k-point) to 2.1 min (bands at 4 k-points) on 16 vCPUs (AMD EPYC), summing to 6.7 min.", "Our DFT code, r²SCAN single point (12 atoms, 45 k-points): 5 s on 4 vCPUs (AMD EPYC).", "Our DFT code, HSE06 single point with band energies, 3 runs (12 atoms, 54 k-points): from 68 s (bands at 2 k-points) to 87 s (bands at 4 k-points) on 16 vCPUs (AMD EPYC), summing to 3.8 min.", "Our DFT code, r²SCAN single point with band energies (12 atoms, 72 k-points, bands at 4 k-points): 8 s on 4 vCPUs (AMD EPYC).", "Our DFT code, r²SCAN DFPT permittivity and Born charges with their ground state (12 atoms, 45 k-points): 84 s on 16 vCPUs (AMD EPYC).", "Our DFT code, r²SCAN DFPT Γ-point phonons with their ground state (12 atoms, 45 k-points): 5.2 min on 16 vCPUs (AMD EPYC).", "pydefect, finite-size charge corrections, 7 runs: 3 to 4 s each on 4 vCPUs (AMD EPYC), summing to 22 s.", "Its runs, timed or not, include those on the perfect crystal, and the semilocal search for the defect's structures."]}}